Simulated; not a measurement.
{"formula": "Bi2GeTe4", "space_group": "R-3m", "property": "pair of antisites", "of": {"defect": "Bi and Ge on each other's sites", "charge": 0}, "method": {"name": "r²SCAN+rVV10 supercell, relaxed in a fixed cell", "program": "dft", "known_error": "It wasn't checked against measurement; in seven tests a larger cell changed it by up to 0.34 eV, and may change it by more where the two atoms aren't neighbours or leave their sites."}, "notes": ["Two nearby atoms of unlike elements, from among Bi, Ge and Te, were exchanged in a supercell of 63 atoms that repeats every 13.0 Å, and all atoms were relaxed in the fixed cell.", "Only the neutral defect was calculated, though in a crystal with a gap a charged one may cost less.", "An element's sites are numbered in the order in which the structure lists them.", "The values leave out spin–orbit coupling.", "The remaining notes are on the crystal's structure and ground state.", "Without spin–orbit coupling, the gap in r²SCAN+rVV10 of a compound of Pb, Bi or Po can be far wider than the real one, as it is in PbTe and Bi₂Te₃.", "With spin–orbit coupling a gap in r²SCAN+rVV10 is usually too narrow, so it needn't be nearer the real one than the gap without."], "structure": {"cell": {"a": 4.335, "c": 41.922}, "sites": [["Bi", "6c", 0, 0, 0.4225], ["Ge", "3a", 0, 0, 0], ["Te", "6c", 0, 0, 0.1308], ["Te", "6c", 0, 0, 0.294]], "relaxed_in": "r²SCAN+rVV10", "starting_structure": "a calculated one from the Materials Project"}, "values": {"energy_to_exchange_two_nearby_atoms_eV": 0.14}, "ground_state": {"method": "r²SCAN+rVV10", "program": "dft", "energy_above_hull_meV_per_atom": 22, "magnetic_order": "none"}, "notes_on_the_results": {"notes": ["The cheapest pair is Bi–Ge (4.50 Å), whose exchange takes 0.14 eV.", "The mean distance to the atoms that were nearest to each site goes from 3.16 to 3.08 Å with Ge on Bi's site (6 Te, which end at 2.83 to 3.32 Å) and from 3.00 to 3.11 Å with Bi on Ge's site (6 Te).", "The crystal's gap in r²SCAN+rVV10 is 0.79 eV, and the swap leaves no level deep in it, and no free electrons or holes.", "A learned potential (PET-OMat) gave DFT its first guesses, and found no other low minimum by pushing the atoms around this pair, leaving aside any in which it goes back. Also relaxed: Bi–Te1 (3.05 Å), 1.18 eV higher. Further pairs were relaxed only with that potential, which puts Ge–Te2 (3.00 Å), Bi–Te2 (3.26 Å) and Ge–Te1 (5.48 Å) higher, though it can misrank them."]}, "run_times": {"this_property": ["The learned potential PET-OMat, relaxations of a supercell with an antisite pair (63 atoms, 5 defect positions): 36 s on 16 vCPUs (AMD EPYC).", "r²SCAN+rVV10 relaxation in a fixed cell, 3 runs (63 atoms, 6 k-points, 5 steps): 51 to 70 s each on 16 vCPUs (AMD EPYC), summing to 3.1 min.", "r²SCAN+rVV10 single point, 5 runs (63 atoms): from 63 s (6 k-points, spin-polarised) to 2.2 min (3×3×3 k-mesh) on 16 vCPUs (AMD EPYC), summing to 7.1 min.", "r²SCAN+rVV10 single point, 2 runs (7 atoms): 13 s (243 k-points) and 24 s (54 k-points) on 4 vCPUs.", "Together these used 2.9 vCPU-hours.", "Its runs, timed or not, include those on the perfect crystal."]}}